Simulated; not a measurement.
{"property": "core-level binding energies and their shifts (XPS)", "molecule": "Al(acac)3", "molecule_name": "tris(acetylacetonato)aluminium", "structure_from": "One conformer of a single free molecule, which r²SCAN+rVV10 in our DFT code relaxed from the learned potential OrbMol's. Some such vapours are largely dimers, and some of these compounds may never have been made.", "series": ["Core levels of compounds of Al, as free molecules, changing the ligands", "Core levels of the compounds M(acac)3, as free molecules, changing the central atom M"], "definition": "A binding energy is the energy that takes one electron out of that atom's core shell, with the other electrons relaxed and the nuclei held, as in the main line of an X-ray photoelectron spectrum (XPS). It counts from the vacuum level. A shift is this line less the other, so that a positive one is a higher binding energy. Its initial-state part is the change in the depth of the shell's Kohn–Sham level without a hole, and its final-state part is the rest, which is negative where the hole is better screened. Satellites, multiplets and vibrations are left out.", "method": "Plane-wave PAW DFT in VASP 6.6.1, in r²SCAN, HSE06, RPBE and PBEsol, all on that one structure, with a cutoff of 450 eV, real-space projectors, Gaussian smearing of 0.05 eV and a cube 20 Å wide, with the Coulomb kernel cut off. The PAW files are Al_GW, C, O and H. Each energy is the difference of two self-consistent total energies, with and without the hole (ΔSCF). The hole is spherical and has no spin, and the rest of the core is frozen. The runs have no spin. The electron leaves the molecule. With a hole the bands' fillings are held, with few or no empty bands, so VASP's warnings of too few bands and of their order are expected. The energy is minimised until a step gains under 3 meV, or for at most 40 steps (twice, if those still gain over 30), in PBEsol from the ground state's orbitals, and then in each other functional from the last one's. That aims at the state which grows out of the ground state, though where the hole pulls an empty level down, electrons can drift into it. Charges are Bader's, from critic2, and count the hole's own. They're only a rough guide to a shift, since a hole makes its atom's basin swell, and the border between two atoms of one element moves easily.", "scale": "The calculation gives only differences, so each functional is made to match one measured line of each element, which no shift depends on: Al 2p3/2 at 72.7 eV from the Fermi level in aluminium (as given by Preobrajenski et al., 2021), with HSE06 made to match r²SCAN on AlCl3 gas instead; C 1s at 290.84 eV in CH4 gas (as given by Wang and Chong, 2025); O 1s at 539.9 eV in H2O gas (as given by Ozaki et al., 2016). ", "known_errors": "Our lab check was on free molecules. r²SCAN missed 90 measured shifts between two gases or two atoms of one by 0.14 eV on average, or 7% of their mean size (HSE06 by 0.16 eV, RPBE by 0.21 eV and PBEsol by 0.17 eV), and by 0.8 at most, and had the right sign in 86 of the 86 of 0.2 eV or more. That met our own marks. It didn't cover all of this molecule's elements. The scale of Al is set in a metallic crystal, and carries over to other materials less well. On such scales r²SCAN's binding energies of gases were off from measurements by -0.1 to +0.1 eV for Sn, -1.2 to -0.3 eV for Ti, -1.1 to -0.3 eV for Cr, +0.3 to +0.4 eV for Fe and +0.2 to +0.9 eV for Co (at most 0.3%), and no other element was tested. A distance between such a line and another element's has that error too, and shifts between like compounds should be surer. On the molecules by which we chose the PAW files, r²SCAN's shifts differed on average from those of all-electron PySCF, whose whole core relaxes, by 0.15 eV for Al (6%; 6 molecules; 0.09 eV in the final-state part alone), 0.05 eV for C (1%; 10 molecules; 0.03 eV in the final-state part alone) and 0.03 eV for O (2%; 8 molecules; 0.05 eV in the final-state part alone). A line also depends on its structure: bonds 0.02 Å shorter moved one molecule's Hf 4f by 0.22 eV.", "lines": [{"line": "Al 2p3/2", "atom": "Al1", "which_is": "Al bonded to 6 O", "atoms_like_it_with_itself": 1, "bond_lengths_ang": {"O": [1.88, 1.88, 1.88, 1.88, 1.88, 1.88]}, "binding_energy_eV": {"r²SCAN": 79.16, "HSE06": 79.1, "RPBE": 79.08, "PBEsol": 78.96}, "shifts": [{"from": "free AlCl3's Al bonded to 3 Cl", "eV": {"r²SCAN": -3.48, "HSE06": -3.54, "RPBE": -3.31, "PBEsol": -3.45}, "initial-state_part_in_r²SCAN_eV": -3.33, "final-state_part_in_r²SCAN_eV": -0.15}], "in_r²SCAN": {"bader_charge_without_and_with_the_hole_e": [2.53, 3.04]}}, {"line": "C 1s", "atom": "C2", "which_is": "C bonded to 3 H and C", "atoms_like_it_with_itself": 6, "bond_lengths_ang": {"H": [1.09, 1.09, 1.09], "C": [1.5]}, "binding_energy_eV": {"r²SCAN": 290.45, "HSE06": 290.49, "RPBE": 290.37, "PBEsol": 290.45}, "shifts": [{"from": "free CH4's C bonded to 4 H", "eV": {"r²SCAN": -0.39, "HSE06": -0.36, "RPBE": -0.47, "PBEsol": -0.39}, "initial-state_part_in_r²SCAN_eV": 0.41, "final-state_part_in_r²SCAN_eV": -0.8}], "in_r²SCAN": {"bader_charge_without_and_with_the_hole_e": [0.0, -1.14]}}, {"line": "C 1s", "atom": "C3", "which_is": "C bonded to O and 2 C", "atoms_like_it_with_itself": 6, "bond_lengths_ang": {"O": [1.27], "C": [1.4, 1.5]}, "binding_energy_eV": {"r²SCAN": 292.11, "HSE06": 292.31, "RPBE": 291.86, "PBEsol": 292.08}, "shifts": [{"from": "free CH4's C bonded to 4 H", "eV": {"r²SCAN": 1.27, "HSE06": 1.47, "RPBE": 1.02, "PBEsol": 1.24}, "initial-state_part_in_r²SCAN_eV": 2.73, "final-state_part_in_r²SCAN_eV": -1.46}], "in_r²SCAN": {"bader_charge_without_and_with_the_hole_e": [0.74, -0.36]}}, {"line": "O 1s", "atom": "O4", "which_is": "O bonded to C and Al", "atoms_like_it_with_itself": 6, "bond_lengths_ang": {"C": [1.27], "Al": [1.88]}, "binding_energy_eV": {"r²SCAN": 536.81, "HSE06": 536.74, "RPBE": 536.69, "PBEsol": 536.91}, "shifts": [{"from": "free H2O's O bonded to 2 H", "eV": {"r²SCAN": -3.09, "HSE06": -3.16, "RPBE": -3.21, "PBEsol": -2.99}, "initial-state_part_in_r²SCAN_eV": -0.65, "final-state_part_in_r²SCAN_eV": -2.44}], "in_r²SCAN": {"bader_charge_without_and_with_the_hole_e": [-1.29, -0.75]}}, {"line": "C 1s", "atom": "C5", "which_is": "C bonded to H and 2 C", "atoms_like_it_with_itself": 3, "bond_lengths_ang": {"H": [1.08], "C": [1.4, 1.4]}, "binding_energy_eV": {"r²SCAN": 289.33, "HSE06": 289.32, "RPBE": 289.25, "PBEsol": 289.43}, "shifts": [{"from": "free CH4's C bonded to 4 H", "eV": {"r²SCAN": -1.51, "HSE06": -1.52, "RPBE": -1.59, "PBEsol": -1.41}, "initial-state_part_in_r²SCAN_eV": -0.02, "final-state_part_in_r²SCAN_eV": -1.49}], "in_r²SCAN": {"bader_charge_without_and_with_the_hole_e": [0.07, -1.29]}}], "agreement_of_the_functionals": {"shifts_whose_sign_they_agree_on": 5, "shifts_whose_sign_they_disagree_on": 0, "their_mean_span": "0.24 eV, or 12% of the shifts' mean size"}, "structure": {"about": "In Å. The atoms with lines are numbered.", "atoms": ["Al1 0.00 0.00 0.00", "C2 3.24 -2.56 -0.69", "C3 1.84 -2.15 -0.32", "O4 1.58 -0.92 -0.45", "C5 0.93 -3.11 0.12", "C -1.04 0.30 -4.04", "C -0.42 0.69 -2.74", "O -0.60 -0.12 -1.77", "C 0.32 1.87 -2.63", "C 0.93 2.28 -1.44", "C 1.71 3.56 -1.39", "O 0.87 1.63 -0.35", "H -0.67 -0.68 -4.34", "H -0.84 1.02 -4.83", "H -2.12 0.20 -3.90", "H 0.43 2.49 -3.51", "H 1.29 4.20 -0.62", "H 2.74 3.33 -1.09", "H 1.72 4.08 -2.35", "C 0.73 0.37 4.11", "C -0.01 0.51 2.81", "O 0.61 0.09 1.78", "C -1.28 1.09 2.78", "C -2.00 1.28 1.59", "C -3.34 1.93 1.62", "O -1.58 0.92 0.44", "H 1.67 0.91 4.04", "H 0.15 0.74 4.95", "H 0.97 -0.68 4.27", "H -1.72 1.43 3.71", "H -3.64 2.24 2.62", "H -3.33 2.80 0.96", "H -4.08 1.24 1.21", "C -1.35 -3.87 0.88", "C -0.40 -2.79 0.44", "O -0.88 -1.62 0.39", "H -2.20 -3.89 0.19", "H -0.88 -4.85 0.91", "H -1.74 -3.62 1.86", "H 1.25 -4.14 0.20", "H 3.41 -3.63 -0.59", "H 3.94 -2.02 -0.05", "H 3.44 -2.25 -1.72"]}, "run_times": ["the ground state of a molecule in VASP, in PBEsol and then RPBE and then r²SCAN and then HSE06 (43 atoms): 559 s on 16 vCPUs (Intel Xeon).", "a core hole of a molecule in VASP, in PBEsol and then RPBE and then r²SCAN and then HSE06, 5 runs (43 atoms): 513 to 871 s each on 16 vCPUs (Intel Xeon)."]}